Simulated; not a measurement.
{"formula": "CaAlSi", "space_group": "P-6m2", "property": "Raman spectrum", "method": {"name": "harmonic modes at Γ, from force constants by perturbation theory in r²SCAN", "program": "The DFT code, with our own scripts for the modes and their symmetries", "known_error": "In our tests on 8 metals, half of 23 measured Raman lines were met within 2.1%, but three were 13 to 15% off."}, "notes": ["Only a few kinds of bond are examined in naming a mode's motion, so it may also stretch others.", "The lines' areas aren't calculated.", "The k-points can move a metal's low modes far: in our tests a denser mesh raised one by half in one metal, and made a large imaginary one real in another."], "caution": "Some of these results are doubtful; see the notes after them.", "values": {"lines_allowed_by_symmetry": 2, "strongest_line_cm-1": null, "strongest_line_percent_of_area": null, "strongest_line_efficiency_1e-9_per_cm_per_sr": null, "total_efficiency_1e-9_per_cm_per_sr": null, "lines": [{"frequency_cm-1": 195, "symmetry": "E′", "kinetic_energy_and_motion": "Ca 58%, Si 24%, Al 19%"}, {"frequency_cm-1": 458, "symmetry": "E′", "kinetic_energy_and_motion": "Al 53%, Si 47%; stretches Al–Si"}], "optical_modes_by_where_symmetry_allows_them": {"infrared": "2A2″", "Raman and infrared": "2E′"}}, "structure": {"cell": {"a": 4.193, "c": 4.396}, "sites": [["Ca", "1a", 0, 0, 0], ["Al", "1d", "1/3", "2/3", 0.5], ["Si", "1f", "2/3", "1/3", 0.5]], "relaxed_in": "r²SCAN", "starting_structure": "a calculated one from the Materials Project"}, "ground_state": {"method": "r²SCAN", "program": "dft", "energy_above_hull_meV_per_atom": 0, "magnetic_order": "none"}, "notes_on_the_results": {"notes": ["In r²SCAN the crystal has no gap, so any laser would be in resonance.", "A separate calculation of its harmonic spectrum, by frozen waves, found no imaginary mode at its own wavevectors."]}, "run_times": {"this_property": ["r²SCAN DFPT Γ-point phonons with their ground state (3 atoms, 3,840 k-points): 47 s on 16 vCPUs (AMD EPYC)."]}}